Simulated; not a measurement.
{"formula": "KBaBi", "space_group": "P6_3/mmc", "property": "electric field gradients and quadrupole couplings", "method": {"name": "r²SCAN+rVV10", "program": "dft", "known_error": "In our tests on 74 crystals, 83 quadrupole couplings of various elements lay typically 10% from the measured ones, and within 25% four times in five, though small ones can be far off."}, "notes": ["The gradients are for atoms at rest. Vzz is the tensor's principal value of largest size. A coupling is the size of eQVzz/h, for the isotope's tabulated quadrupole moment Q (Stone, IAEA, INDC(NDS)-0833, 2021, and for Bi arXiv:2503.19488). The gradients are calculated with harder PAW data than usual, which can change the gradients at elements other than Bi by about a tenth.", "Spin–orbit coupling is left out, which can move the gradients at and beside Bi. In our tests it moved some heavy elements' by next to nothing, and Bi's in Bi₂Se₃ by over half.", "The remaining notes are on the crystal's structure and ground state.", "The ground state's two gaps alone don't show whether spin–orbit coupling has inverted the bands.", "Without spin–orbit coupling, the gap in r²SCAN+rVV10 of a compound of Pb, Bi or Po can be far wider than the real one, as it is in PbTe and Bi₂Te₃.", "With spin–orbit coupling a gap in r²SCAN+rVV10 is usually too narrow, unless the bands are inverted, so it needn't be nearer the real one than the gap without."], "values": {"sites": {"K": {"Vzz_1e21_V_per_m2": 1.41, "asymmetry": 0.0, "isotope": "39K", "quadrupole_coupling_size_MHz": 2.06, "highest_NQR_line_MHz": 1.03}, "Ba": {"Vzz_1e21_V_per_m2": -3.92, "asymmetry": 0.0, "isotope": "137Ba", "quadrupole_coupling_size_MHz": 22.3, "highest_NQR_line_MHz": 11.2}, "Bi": {"Vzz_1e21_V_per_m2": -4.64, "asymmetry": 0.0, "Vzz_axis": "along c (towards a neighbouring Ba)", "isotope": "209Bi", "quadrupole_coupling_size_MHz": 47.3, "highest_NQR_line_MHz": 7.89}}}, "structure": {"cell": {"a": 6.083, "c": 7.486}, "sites": [["K", "2a", 0, 0, 0], ["Ba", "2c", "1/3", "2/3", 0.25], ["Bi", "2d", "1/3", "2/3", 0.75]], "relaxed_in": "r²SCAN+rVV10", "starting_structure": "a calculated one from the Open Quantum Materials Database"}, "ground_state": {"method": "r²SCAN+rVV10", "program": "dft", "energy_above_hull_meV_per_atom": 0, "magnetic_order": "none"}, "notes_on_the_results": {"notes": ["By Löwdin's projections, Bi's p orbital along the axis of Vzz holds 1.39 electrons, and the two across it 1.38 each on average. These counts move charge from anions to cations, so they compare only between sites with like neighbours, and to about 0.03 electron. In our tests an imbalance of under 0.2 electron followed the gradient poorly."]}, "run_times": {"this_property": ["r²SCAN+rVV10 single point with electric field gradients (6 atoms, 180 k-points, 800 eV cutoff): 34 s on 4 vCPUs (Intel Xeon).", "r²SCAN+rVV10 single point (6 atoms, 180 k-points): 18 s on 4 vCPUs (Intel Xeon).", "Together these used 3.5 vCPU-minutes."]}}